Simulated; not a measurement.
{"formula": "Sr3CaN2I2", "space_group": "Cm", "property": "spin–orbit splittings at the band edges", "method": {"name": "r²SCAN with spin–orbit coupling", "program": "dft", "known_error": "In our tests on 11 semiconductors with no atom heavier than tellurium, r²SCAN's split-off energies were typically 5% under the measured ones (in Carrier and Wei, arXiv:cond-mat/0403409), while its gaps are usually too narrow, and its spin splittings have had only one test against measurement (Sakano et al., arXiv:1205.3005)."}, "notes": ["The bands, and so the gap, were made self-consistent with spin–orbit coupling, with no atom moved.", "Coordinates of k are in the reciprocal axes of the conventional cell.", "The remaining notes are on the crystal's structure and ground state.", "The gap in r²SCAN+rVV10 is typically 20 to 30% too narrow, by our tests."], "structure": {"cell": {"a": 15.356, "b": 3.943, "c": 6.832, "beta": 98.36}, "sites": [["Sr", "2a", 0, 0, 0], ["Sr", "2a", 0.1747, 0, 0.7257], ["Sr", "2a", 0.503, 0, 0.499], ["Ca", "2a", 0.6655, 0, 0.216], ["N", "2a", 0.0894, 0, 0.3551], ["N", "2a", 0.5883, 0, 0.8691], ["I", "2a", 0.3312, 0, 0.1166], ["I", "2a", 0.8361, 0, 0.6065]], "relaxed_in": "r²SCAN+rVV10", "starting_structure": "a calculated one, made by putting other elements into a structure from the Materials Project or the Crystallography Open Database and relaxing it with the learned potential PET-OMat"}, "values": {"r²SCAN_gap_without_the_coupling_eV": 2.34, "r²SCAN_gap_with_the_coupling_eV": 2.32, "valence_top_at": "zone-boundary point k = (0.5, 0.5, −0.5)", "conduction_bottom_at": "zone-boundary point k = (1, 0, 0)", "valence_spin_splitting_meV": 0, "valence_spin_splitting_coefficient_α_eV_Å": "under 0.05", "conduction_spin_splitting_meV": 0, "conduction_spin_splitting_coefficient_α_eV_Å": "under 0.05"}, "ground_state": {"method": "r²SCAN+rVV10", "program": "dft", "energy_above_hull_meV_per_atom": 10, "magnetic_order": "none"}, "notes_on_the_results": {"notes": ["Without the coupling, neither edge is a threefold level that lies clear of the other bands, so no split-off energy is given.", "Spins at the valence edge: the band's two branches lie within 1 meV of each other. Near the zone-boundary point k = (0.5, 0.5, −0.5) they have no splitting that is linear in k, or one with a coefficient under 0.05 eV Å. The fit gives about 0.021, which is too small to be resolved here.", "Spins at the conduction edge: the band's two branches lie within 1 meV of each other. Near the zone-boundary point k = (1, 0, 0) they have no splitting that is linear in k, or one with a coefficient under 0.05 eV Å. The fit gives about 0.008, which is too small to be resolved here."]}, "run_times": {"this_property": ["r²SCAN single point, 2 runs (8 atoms): 11 s (48 k-points) and 23 s (200 k-points) on 4 vCPUs (Intel Xeon).", "r²SCAN single point with band energies, 2 runs (8 atoms, 48 k-points): 19 s (bands at 40 k-points) and 35 s (bands at 109 k-points) on 4 vCPUs (Intel Xeon).", "r²SCAN+SOC single point with band energies (8 atoms, 48 k-points, with a search for the band edges over many further k-points): 27 s on 16 vCPUs (Intel Xeon).", "Together these used 13 vCPU-minutes."]}}